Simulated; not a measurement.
{"material": "amorphous SiO₂/largely crystalline HfO₂ with an oxide layer of 50% In and 50% Nd", "family": "dipole layers between amorphous silica and largely crystalline hafnia", "design": {"dopant": "Nd", "codopant": "In", "share": 50}, "added_cations_1e14_per_cm2": {"In": 3.63, "Nd": 3.63}, "method": "Learned potentials made this structure. NEP89 quenched the two films, and PET-MAD relaxed them, and then, with every mass set to 25 u, melted the middle of the stack at 5000 K, held it at 3200 K for 4.5 ps, cooled it to 1400 K in 9 ps and then to 100 K, and relaxed it. r²SCAN in our DFT code at 500 eV (PAW, Γ point, dipole correction) then relaxed it for up to 12 steps, towards 0.12 eV/Å. Atoms tagged 0 stayed where the potentials put them, and those tagged 2 moved as one body. The undoped stacks' and crystalline oxides' values were calculated beforehand in our DFT code, with the same PAW files. A threshold shift is the vacuum step of a blank, which is the same stack with a layer of HfO₂, less this stack's. The learned potential is poor for open 4f shells, so it melted La in place of Nd, and only the DFT relaxation tells the two apart. There Nd is trivalent, with its 4f electrons held in the core, so their levels are left out of the gap.", "check_against_measurements": "This method missed its check: for six elements, differences between mean shifts were 0.32 V off, where 0.25 was allowed and predicting no change gives 0.44. That supports a large change's direction, and not its size. The other quantities are unchecked. No measured shift was compared for In. No measured shift was compared for Nd.", "limits": "There is no silicon channel, gate metal or fixed charge, and the layer was put at the interface by hand. The potentials have no explicit long-range electrostatics. PET-MAD's energies favour large dipoles more than r²SCAN's do, so it probably exaggerates differences between layers. The slab's free faces can set its gap. The melt's height is fixed by an assumed volume for each oxide, which the added thickness mostly repeats.", "note": "This is one small glass. Its step scatters from glass to glass by 0.6 to 1.2 V, depending on the layer, so only the mean of many is a prediction. A state's shares are as our DFT code divides it among the atoms, and another division would give other shares.", "caution": "Some of these results are doubtful; see the notes after them.", "zero_of_the_shifts": "The blank only adds HfO₂ to HfO₂, which should shift nothing, yet its vacuum step lies 0.26 ± 0.05 V from that of the stack with no layer, for an unknown cause. So the zero of these shifts is unsure by about that much, and those from the blank were mostly more negative than the measured ones.", "threshold_shift_of_all_cells_V": {"mean": -0.443, "standard_error": 0.072, "cells": 127, "mean_from_the_stack_with_no_layer": -0.181}, "r2SCAN": {"vacuum_step_hafnia_less_silica_eV": -0.422, "slab_gap_eV": 3.108, "highest_filled_state_shares": {"O": 0.95, "Si": 0.0, "Hf": 0.04, "In": 0.0, "Nd": 0.0}, "lowest_empty_state_shares": {"O": 0.52, "Si": 0.02, "Hf": 0.06, "In": 0.36, "Nd": 0.04}, "threshold_shift_V": -0.96, "largest_force_left_eV_per_angstrom": 0.072, "dopants": {"In": {"effective_coordination_number": 5.26, "oxygen_bond_angstrom": 2.152, "share_of_its_oxygens_on_Si": 0.21, "share_of_its_oxygens_on_Hf": 0.74}, "Nd": {"effective_coordination_number": 5.53, "oxygen_bond_angstrom": 2.395, "share_of_its_oxygens_on_Si": 0.57, "share_of_its_oxygens_on_Hf": 0.52}}, "Si_O_Si_bridges": 41, "oxygens_on_one_Si": 14, "O_O_bonds": 0}, "structure_from_the_learned_potentials": {"cell_angstrom": [10.5, 10.5, 29.0], "elements": "O O O O O O O O Si O Si O O O Si O Si O O Si O Si O O Si Si Si O O O Si O O O Si O Si O O O Si O O O O O O O O Si Si Si Si O Si O O O O Si O O Si O Si O Si O O O Si Si Hf O O Hf Hf O O O O Hf O O O O O Hf O Hf O O O O Hf O O Hf O Hf O Hf O O O O O O Hf O O O O Hf Hf Hf O Hf O O Hf O O O Hf O Hf O O O Hf Hf O O Hf O Hf O O O Hf O Hf O O O O O In O O Nd In Nd In O O O O O Nd O Nd In", "tags": "00101010110110110010100000011110010101010110100010100010111100111010101121212222121221211112112121121212221122221211212211212212212211211112121111111111111111111111", "positions_angstrom": [[5.346, 7.885, 5.377], [6.791, 5.822, 5.778], [6.495, 1.437, 9.993], [0.037, 2.566, 6.593], [4.906, 7.388, 11.918], [3.437, 4.273, 8.012], [9.479, 5.045, 10.003], [1.665, 0.792, 5.625], [0.981, 2.43, 11.282], [9.016, 8.111, 14.608], [1.586, 2.216, 6.387], [6.942, 4.284, 9.491], [0.107, 8.96, 10.735], [2.336, 8.826, 7.124], [7.139, 0.029, 9.325], [1.998, 1.833, 12.399], [7.77, 0.373, 6.226], [4.191, 5.452, 5.754], [4.586, 3.4, 13.814], [1.474, 7.513, 7.6], [5.945, 3.366, 11.698], [8.383, 5.905, 6.047], [7.542, 0.557, 7.821], [5.347, 9.317, 7.574], [9.937, 8.491, 5.837], [5.214, 8.133, 8.688], [2.143, 9.734, 5.762], [8.913, 5.446, 12.703], [4.281, 9.958, 11.443], [1.83, 3.004, 10.006], [9.734, 10.258, 11.122], [5.153, 6.782, 7.773], [8.458, 3.424, 7.913], [7.212, 3.476, 14.11], [2.932, 2.97, 8.827], [1.148, 4.832, 16.178], [5.375, 6.476, 6.176], [6.422, 9.016, 9.554], [8.534, 5.994, 7.672], [2.374, 8.146, 11.606], [9.028, 3.075, 6.415], [8.682, 0.02, 15.242], [0.188, 3.702, 11.874], [8.937, 9.77, 5.927], [0.538, 6.381, 11.484], [9.098, 7.178, 5.301], [3.725, 9.862, 5.321], [1.899, 6.135, 6.82], [8.506, 10.313, 10.12], [8.52, 4.809, 8.783], [3.911, 8.438, 11.205], [2.922, 4.879, 6.581], [5.168, 9.394, 5.945], [10.449, 7.977, 7.292], [9.523, 9.59, 14.155], [0.84, 8.941, 5.058], [3.963, 8.029, 9.632], [0.017, 1.178, 10.917], [9.186, 10.112, 12.649], [1.74, 6.217, 16.737], [6.382, 10.398, 5.512], [2.355, 1.893, 7.774], [1.101, 7.682, 10.729], [4.403, 2.765, 9.663], [5.98, 4.009, 13.24], [8.192, 1.866, 5.718], [6.029, 3.043, 10.057], [2.261, 3.598, 5.789], [1.477, 7.272, 9.198], [8.988, 4.465, 5.563], [9.98, 5.158, 11.58], [4.722, 6.784, 13.409], [4.006, 2.384, 23.517], [5.464, 0.903, 16.452], [2.717, 4.137, 23.887], [3.085, 9.295, 19.858], [1.34, 4.136, 22.417], [0.218, 9.386, 22.12], [7.998, 5.879, 21.926], [7.992, 9.381, 21.926], [8.841, 4.062, 16.295], [4.002, 9.384, 23.517], [7.08, 7.141, 16.776], [5.471, 5.885, 22.119], [5.156, 7.634, 23.938], [4.081, 2.158, 18.299], [2.744, 9.384, 21.934], [3.249, 4.572, 15.027], [4.809, 5.773, 18.419], [10.269, 3.953, 17.704], [9.395, 3.889, 19.556], [7.962, 7.633, 23.878], [6.863, 0.604, 20.257], [9.451, 0.627, 19.893], [1.339, 7.637, 22.418], [1.66, 7.582, 20.335], [2.711, 0.634, 23.888], [5.529, 0.509, 18.575], [4.186, 7.638, 20.042], [4.008, 5.884, 23.515], [9.66, 9.316, 18.016], [6.591, 4.136, 22.412], [4.17, 0.462, 20.06], [10.403, 7.637, 23.942], [5.158, 4.135, 23.939], [2.714, 7.637, 23.89], [1.305, 2.582, 18.307], [1.686, 4.205, 20.363], [9.251, 9.384, 23.509], [2.748, 5.888, 21.933], [0.22, 2.386, 22.121], [5.467, 9.386, 22.122], [4.122, 3.987, 20.073], [9.253, 2.385, 23.51], [3.688, 1.812, 16.275], [0.51, 0.629, 18.372], [5.154, 0.636, 23.941], [2.665, 2.486, 19.856], [7.961, 0.637, 23.874], [10.401, 0.635, 23.938], [0.393, 7.682, 18.695], [9.508, 7.792, 20.135], [7.964, 4.138, 23.887], [9.733, 5.995, 18.153], [6.584, 0.636, 22.409], [7.995, 2.393, 21.926], [8.314, 9.402, 19.825], [0.223, 5.887, 22.126], [10.405, 4.134, 23.94], [1.568, 0.713, 20.186], [1.338, 0.636, 22.416], [9.252, 5.883, 23.512], [6.846, 4.175, 20.062], [6.984, 7.609, 20.102], [6.587, 7.636, 22.408], [4.485, 3.786, 16.444], [3.165, 5.873, 19.916], [0.629, 9.788, 14.353], [7.056, 9.632, 18.171], [2.746, 2.382, 21.935], [5.366, 3.902, 18.567], [5.468, 2.386, 22.121], [8.231, 2.282, 19.729], [3.2, 6.371, 16.086], [1.662, 9.334, 18.434], [3.423, 5.819, 13.488], [1.892, 6.074, 18.35], [0.946, 7.589, 16.539], [8.423, 5.861, 19.855], [4.373, 9.287, 17.981], [2.285, 2.842, 15.05], [8.23, 5.787, 14.846], [5.735, 7.634, 18.389], [4.315, 1.361, 12.434], [1.523, 1.079, 14.376], [6.774, 2.31, 18.252], [3.582, 0.503, 14.507], [5.994, 5.653, 13.501], [4.744, 7.957, 14.488], [1.988, 0.651, 16.63], [7.65, 2.046, 15.975], [9.422, 1.94, 17.708], [3.118, 8.909, 15.858], [8.217, 8.826, 16.537]]}, "structure_after_r2SCAN": {"cell_angstrom": [10.5, 10.5, 29.0], "elements": "O O O O O O O O Si O Si O O O Si O Si O O Si O Si O O Si Si Si O O O Si O O O Si O Si O O O Si O O O O O O O O Si Si Si Si O Si O O O O Si O O Si O Si O Si O O O Si Si Hf O O Hf Hf O O O O Hf O O O O O Hf O Hf O O O O Hf O O Hf O Hf O Hf O O O O O O Hf O O O O Hf Hf Hf O Hf O O Hf O O O Hf O Hf O O O Hf Hf O O Hf O Hf O O O Hf O Hf O O O O O In O O Nd In Nd In O O O O O Nd O Nd In", "tags": "00101010110110110010100000011110010101010110100010100010111100111010101121212222121221211112112121121212221122221211212211212212212211211112121111111111111111111111", "positions_angstrom": [[5.346, 7.885, 5.377], [6.791, 5.822, 5.778], [6.49, 1.391, 9.973], [0.037, 2.566, 6.593], [4.952, 7.269, 11.755], [3.437, 4.273, 8.012], [9.504, 5.04, 9.974], [1.665, 0.792, 5.625], [0.99, 2.41, 11.244], [9.153, 8.078, 14.5], [1.586, 2.216, 6.387], [6.948, 4.262, 9.495], [0.154, 8.92, 10.676], [2.336, 8.826, 7.124], [7.154, -0.01, 9.316], [2.036, 1.819, 12.331], [7.77, 0.373, 6.226], [4.191, 5.452, 5.754], [4.696, 3.273, 13.817], [1.474, 7.513, 7.6], [5.99, 3.267, 11.691], [8.383, 5.905, 6.047], [7.542, 0.557, 7.821], [5.347, 9.317, 7.574], [9.937, 8.491, 5.837], [5.214, 8.133, 8.688], [2.143, 9.734, 5.762], [8.935, 5.46, 12.645], [4.388, 9.905, 11.477], [1.822, 3.032, 9.981], [9.789, 10.225, 11.052], [5.153, 6.782, 7.773], [8.458, 3.424, 7.913], [7.326, 3.444, 14.091], [2.932, 2.97, 8.827], [1.325, 4.891, 16.028], [5.375, 6.476, 6.176], [6.457, 8.966, 9.528], [8.534, 5.994, 7.672], [2.419, 8.123, 11.6], [9.028, 3.075, 6.415], [8.878, 0.023, 15.154], [0.167, 3.657, 11.844], [8.937, 9.77, 5.927], [0.608, 6.327, 11.461], [9.098, 7.178, 5.301], [3.725, 9.862, 5.321], [1.899, 6.135, 6.82], [8.54, 10.28, 10.075], [8.52, 4.809, 8.783], [3.956, 8.416, 11.188], [2.922, 4.879, 6.581], [5.168, 9.394, 5.945], [10.449, 7.977, 7.292], [9.67, 9.558, 14.058], [0.84, 8.941, 5.058], [3.932, 8.111, 9.584], [0.07, 1.143, 10.825], [9.253, 10.09, 12.575], [1.925, 6.276, 16.586], [6.382, 10.398, 5.512], [2.355, 1.893, 7.774], [1.152, 7.645, 10.722], [4.404, 2.744, 9.663], [6.069, 3.92, 13.234], [8.192, 1.866, 5.718], [6.048, 3.001, 10.044], [2.261, 3.598, 5.789], [1.506, 7.238, 9.183], [8.988, 4.465, 5.563], [10.01, 5.137, 11.552], [4.792, 6.707, 13.268], [4.246, 2.401, 23.355], [5.728, 0.976, 16.267], [2.957, 4.154, 23.725], [3.298, 9.315, 19.7], [1.58, 4.153, 22.255], [0.458, 9.404, 21.959], [8.238, 5.897, 21.765], [8.232, 9.398, 21.764], [9.009, 4.097, 16.158], [4.242, 9.401, 23.356], [7.249, 7.114, 16.606], [5.711, 5.902, 21.958], [5.396, 7.652, 23.776], [4.278, 2.134, 18.141], [2.984, 9.402, 21.773], [3.339, 4.566, 14.949], [5.005, 5.78, 18.272], [10.459, 3.984, 17.542], [9.603, 3.914, 19.397], [8.202, 7.65, 23.717], [7.097, 0.624, 20.083], [9.683, 0.646, 19.746], [1.579, 7.654, 22.257], [1.892, 7.586, 20.179], [2.951, 0.652, 23.727], [5.749, 0.521, 18.409], [4.407, 7.663, 19.86], [4.248, 5.901, 23.353], [9.853, 9.325, 17.884], [6.831, 4.153, 22.25], [4.434, 0.432, 19.902], [10.643, 7.654, 23.78], [5.398, 4.152, 23.778], [2.954, 7.654, 23.729], [1.499, 2.602, 18.142], [1.897, 4.238, 20.189], [9.491, 9.401, 23.348], [2.988, 5.905, 21.772], [0.46, 2.404, 21.959], [5.707, 9.404, 21.96], [4.328, 3.994, 19.91], [9.493, 2.403, 23.349], [3.928, 1.825, 16.102], [0.727, 0.646, 18.221], [5.394, 0.653, 23.78], [2.86, 2.524, 19.688], [8.201, 0.654, 23.713], [10.641, 0.653, 23.777], [0.599, 7.703, 18.569], [9.727, 7.819, 20.004], [8.204, 4.155, 23.726], [9.933, 6.023, 17.994], [6.824, 0.654, 22.248], [8.235, 2.411, 21.765], [8.531, 9.422, 19.674], [0.463, 5.905, 21.964], [10.645, 4.151, 23.779], [1.812, 0.736, 20.021], [1.578, 0.653, 22.255], [9.492, 5.901, 23.351], [7.057, 4.192, 19.904], [7.199, 7.626, 19.932], [6.827, 7.653, 22.247], [4.615, 3.821, 16.348], [3.379, 5.893, 19.753], [0.781, 9.747, 14.196], [7.246, 9.616, 18.014], [2.986, 2.4, 21.773], [5.561, 3.909, 18.409], [5.708, 2.404, 21.96], [8.457, 2.293, 19.572], [3.382, 6.411, 15.933], [1.852, 9.354, 18.305], [3.516, 5.707, 13.337], [2.088, 6.1, 18.191], [1.162, 7.664, 16.398], [8.611, 5.883, 19.692], [4.56, 9.307, 17.756], [2.384, 2.833, 14.986], [8.243, 5.768, 14.769], [5.925, 7.643, 18.22], [4.305, 1.383, 12.323], [1.648, 1.048, 14.35], [6.986, 2.33, 18.093], [3.721, 0.487, 14.373], [6.064, 5.574, 13.447], [4.808, 7.927, 14.287], [2.192, 0.625, 16.489], [7.886, 2.03, 15.89], [9.622, 1.957, 17.551], [3.287, 8.909, 15.739], [8.42, 8.792, 16.422]]}, "notes_on_the_results": {"known_limit": "Where our DFT code holds a lanthanide's 4f shell in the core, it uses pslibrary's PAW files with an added f projector. That projector was set by agreement with VASP, so a repeat in VASP isn't wholly independent. "}, "run_times": ["melt and quench of 2 cells with the learned potential PET-MAD, 64 runs (164 atoms): 2,757 to 4,960 s each on 4 vCPUs (AMD EPYC, Intel Xeon).", "r²SCAN relaxation in our DFT code, 127 runs (164 atoms): 118 to 1,465 s each on 16 vCPUs (AMD EPYC, Intel Xeon).", "HSE06 single point in our DFT code, 4 runs (164 atoms): 840 to 1,235 s each on 16 vCPUs (Intel Xeon)."]}